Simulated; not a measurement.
{"formula": "RuAs2", "space_group": "Pnnm", "property": "electric field gradients and quadrupole couplings", "method": {"name": "r²SCAN", "program": "dft", "known_error": "In our tests on 74 crystals, 83 quadrupole couplings of various elements lay typically 10% from the measured ones, and within 25% four times in five, though small ones can be far off."}, "notes": ["The gradients are for atoms at rest. Vzz is the tensor's principal value of largest size. A coupling is the size of eQVzz/h, for the isotope's tabulated quadrupole moment Q (Stone, IAEA, INDC(NDS)-0833, 2021)."], "caution": "Some of these results are doubtful; see the notes after them.", "values": {"sites": {"Ru": {"Vzz_1e21_V_per_m2": 15.1, "asymmetry": 0.8, "isotope": "101Ru", "quadrupole_coupling_size_MHz": 168, "highest_NQR_line_MHz": 45.8}, "As": {"Vzz_1e21_V_per_m2": -18.3, "asymmetry": 0.56, "Vzz_axis": "at 15° to its shortest bond (to Ru)", "isotope": "75As", "quadrupole_coupling_size_MHz": 138, "highest_NQR_line_MHz": 72.3}}}, "structure": {"cell": {"a": 5.435, "b": 6.202, "c": 3.001}, "sites": [["Ru", "2a", 0, 0, 0], ["As", "4g", 0.1708, 0.3667, 0]], "relaxed_in": "r²SCAN", "starting_structure": "a measured one from the Crystallography Open Database"}, "ground_state": {"method": "r²SCAN", "program": "dft", "energy_above_hull_meV_per_atom": 0, "magnetic_order": "none"}, "notes_on_the_results": {"notes": ["By Löwdin's projections, As's p orbital along the axis of Vzz holds 1.27 electrons, and the two across it 1.03 each on average. These counts move charge from anions to cations, so they compare only between sites with like neighbours, and to about 0.03 electron. They can explain a change of tens of percent in a gradient, but no smaller one.", "Where the asymmetry is near 1, Vzz's sign and axis say little.", "The remaining notes are on the crystal's structure and ground state.", "At its size, the gap in r²SCAN is typically 20 to 40% too narrow, by our tests, and can be under half the real one."]}, "run_times": {"this_property": ["r²SCAN single point with electric field gradients (6 atoms, 360 k-points): 4 s on 4 vCPUs (AMD EPYC).", "r²SCAN single point (6 atoms, 360 k-points): 6 s on 4 vCPUs (AMD EPYC).", "Together these used 40 vCPU-seconds."]}}